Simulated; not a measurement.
{"formula": "Na3LaBi2S6", "space_group": "C2/m", "property": "orbital make-up of the electronic states", "method": {"name": "r²SCAN, with Löwdin's projections of the states", "program": "our DFT code", "known_error": "In our tests on 61 crystals, our DFT code and VASP agreed within 0.05 eV on a centre and 1 point on a share nine times in ten, but another choice of orbitals often changes a share by 10 to 60% of itself, and typically moves a centre by 0.1 eV, or by 0.3 for an early metal's d and 0.7 for a metal's p."}, "notes": ["Our DFT code projects the states on free atoms' orbitals, made orthogonal by Löwdin's method, and our own script averages over energy, so counts and shares are approximate.", "A shell's centre is the mean energy of the middle 80% of its filled states, over all its element's atoms, and its marks are the means around their 10% and 90% points. Its count includes its share of the bonds, so a formally empty shell has one too.", "Energies are from the valence-band top, and states are counted down to −12 eV, or −17 for La 5d, Bi 6s, Bi 6p and S 3p. A shell may have gaps between its marks, so its centre is a mean and needn't be a level. Weight in a distant band can pull a mark far out, and the centre too.", "The shares of the highest filled and the lowest empty state are means over any states that are degenerate with them. Those within 0.3 eV can differ, since a flatter band nearby can outweigh that state.", "The rest of the states lies in shells that aren't named, such as most elements' outer s, or in no orbital, as between the atoms. Most metals' empty p shells aren't projected on, so their neighbours' counts and shares take in part of that weight.", "The d shell of La is wide enough to take in part of the neighbours' states, so its weight in the filled states can be too high.", "The f shell of La is empty in the free atom, so its count is mixed in from other states, and its weight in the filled states depends much on the projection.", "r²SCAN puts the empty f levels of La too low, so their share of the lowest empty states can be too high.", "These states are calculated without spin–orbit coupling, which would split Bi 6p.", "The remaining notes are on the crystal's structure and ground state.", "Without spin–orbit coupling, the gap in r²SCAN of a compound of Pb, Bi or Po can be far wider than the real one, as it is in PbTe and Bi₂Te₃.", "With spin–orbit coupling a gap in r²SCAN is usually too narrow, so it needn't be nearer the real one than the gap without."], "values": {"filled_shells": {"La 5d": {"electrons_per_atom": 1.7, "centre_eV": null, "lower_mark_eV": null, "upper_mark_eV": -0.7}, "La 4f": {"electrons_per_atom": 0.2, "centre_eV": -1.15, "lower_mark_eV": -4.6, "upper_mark_eV": -0.4}, "Bi 6s": {"electrons_per_atom": 2.0, "centre_eV": -9.52, "lower_mark_eV": -12.8, "upper_mark_eV": -2.2}, "Bi 6p": {"electrons_per_atom": 2.1, "centre_eV": null, "lower_mark_eV": null, "upper_mark_eV": -2.2}, "S 3p": {"electrons_per_atom": 4.9, "centre_eV": -1.69, "lower_mark_eV": -3.5, "upper_mark_eV": -0.6}}, "shares_within_0.3_eV_of_the_valence_band_top_percent": {"S 3p": 81, "Bi 6s": 13, "La 5d": 3, "La 4f": 1, "the rest": 2}, "shares_within_0.3_eV_of_the_conduction_band_bottom_percent": {"Bi 6p": 53, "S 3p": 18, "La 4f": 6, "La 5d": 1, "the rest": 21}, "shares_of_the_highest_filled_state_percent": {"S 3p": 84, "Bi 6s": 13, "La 4f": 2, "the rest": 2}, "shares_of_the_lowest_empty_state_percent": {"Bi 6p": 55, "S 3p": 19, "La 4f": 4, "La 5d": 1, "the rest": 21}}, "structure": {"cell": {"a": 7.108, "b": 12.315, "c": 7.106, "beta": 109.43}, "sites": [["Na", "2a", 0, 0, 0], ["Na", "4g", 0, 0.33, 0], ["La", "2d", 0, 0.5, 0.5], ["Bi", "4h", 0, 0.1665, 0.5], ["S", "4i", 0.2405, 0, 0.7395], ["S", "8j", 0.2485, 0.3303, 0.7376]], "relaxed_in": "r²SCAN", "starting_structure": "a calculated one from the Alexandria database"}, "ground_state": {"method": "r²SCAN", "program": "our DFT code", "energy_above_hull_meV_per_atom": 0, "magnetic_order": "none"}, "notes_on_the_results": {"notes": ["Part of La 5d lies far down, among the s bands, which pull its lower mark down to −11.8 eV, and can pull its centre too, which comes out at −3.29 eV, so neither is given as a value.", "Part of Bi 6p lies far down, among the s bands, which pull its lower mark down to −11.5 eV, and can pull its centre too, which comes out at −3.95 eV, so neither is given as a value."]}, "run_times": {"this_property": ["Our DFT code, r²SCAN single point with density of states (12 atoms, 100 k-points, 900-point k-mesh for the density of states): 42 s on 16 vCPUs (Intel Xeon)."]}}